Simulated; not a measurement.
{"formula": "Cs2HgCl", "space_group": "Cmcm", "property": "relaxed structure and formation energy", "method": {"name": "r²SCAN+rVV10", "program": "our DFT code"}, "notes": ["A learned potential took the relaxation's first steps, and DFT finished it. No distortion of lower symmetry was looked for, except any that an order of spins or orbitals brings, so the crystal may be unstable against one.", "The values with spin–orbit coupling rest on a further run, with no atom moved. All the others leave it out. In our tests on six compounds, our DFT code and VASP differed by 0.01 eV per atom on average in the coupling's effect on the formation energy.", "The hull is built from a list of measured and predicted phases of these elements, in the same method. Most of those were relaxed by a learned potential and then loosely by DFT, which in a few left the potential's cell as it was.", "The states at the Fermi level are averaged over about 0.1 eV.", "A label such as Cs1 counts that element's sites, in the structure's order.", "The formation energy is relative to bcc Cs, solid Hg and Cl₂ molecules.", "Our list of phases has no other structure of this formula, so none was compared."], "structure": {"cell": {"a": 5.014, "b": 28.802, "c": 4.981}, "sites": [["Cs", "4c", 0, 0.0744, 0.25], ["Cs", "4c", 0, 0.3122, 0.25], ["Hg", "4c", 0, 0.4717, 0.25], ["Cl", "4c", 0, 0.1941, 0.25]], "relaxed_in": "r²SCAN+rVV10", "before_relaxation": {"source": "a calculated one from the Alexandria database", "space_group": "Cmcm", "cell": {"a": 5.105, "b": 29.872, "c": 5.201}, "sites": [["Cs", "4c", 0, 0.0741, 0.25], ["Cs", "4c", 0, 0.309, 0.25], ["Hg", "4c", 0, 0.4728, 0.25], ["Cl", "4c", 0, 0.1932, 0.25]]}}, "values": {"formation_energy_eV_per_atom": -1.236, "energy_above_hull_meV_per_atom": 56, "cohesive_energy_eV_per_atom": 2.14, "band_gap_eV": 0.0, "states_at_fermi_level_per_eV_per_atom": 0.6, "unenhanced_sommerfeld_coefficient_mJ_per_K2_per_mol_of_atoms": 1.42, "density_g_per_cm3": 4.63, "volume_Å3_per_atom": 44.96, "magnetic_order": "none", "formation_energy_with_spin_orbit_eV_per_atom": -1.247, "band_gap_with_spin_orbit_eV": 0.0, "states_at_fermi_level_with_spin_orbit_per_eV_per_atom": 0.53, "dimensions_of_bonding": 3, "is_polar": false, "nearest_neighbours_Å": {"Hg–Hg": 2.98, "Cs–Cl": 3.4}, "neighbours": {"Cs1": "1 Cl at 3.45 Å and 6 Hg (4 at 3.77 and 2 at 3.88 Å)", "Cs2": "5 Cl (1 at 3.40 and 4 at 3.54 Å) [CsCl₅ square pyramid]", "Hg": "2 Hg at 2.98 Å (114° apart) and 6 Cs (4 at 3.77 and 2 at 3.88 Å)", "Cl": "6 Cs (1 at 3.40, 1 at 3.45 and 4 at 3.54 Å) [ClCs₆ octahedron]"}, "lowest_mixture_of_other_formulas": [{"formula": "CsCl", "space_group": "Pm-3m", "share_of_atoms": 0.5, "formation_energy_eV_per_atom": -2.341, "structure_is_from": "the Materials Project"}, {"formula": "CsHg", "space_group": "P-1", "share_of_atoms": 0.5, "formation_energy_eV_per_atom": -0.242, "structure_is_from": "the Materials Project"}], "energy_above_that_mixture_meV_per_atom": 56}, "notes_on_the_results": {"notes": ["The relaxed crystal is itself among the listed phases, one from Alexandria.", "Weak moments appear on a coarse mesh of k-points, but not on the finest."], "on_the_method": {"known_error": "On compounds with a large volume per atom in our tests, it missed measured formation enthalpies by 0.06 eV per atom and volumes by 1.7% on average. Its competing phases and elements may have used any of our builds. Put on one zero, their energies agreed within 0.13 meV per atom in nine of ten, but about one magnetic run in fifty ended in another state."}}, "run_times": {"relaxation_and_ground_state": ["The learned potential PET-MAD, first guess at the structure, which DFT may not use (8 atoms): 11 s on 4 vCPUs (Intel Xeon).", "Our DFT code, r²SCAN+rVV10 single point, 4 runs (8 atoms): from 12 s (30 k-points, spin-polarised) to 16 s (96 k-points, spin-polarised, light settings) on 4 vCPUs (AMD EPYC), summing to 55 s.", "Our DFT code, r²SCAN+rVV10 relaxation, 4 runs (8 atoms, 7 steps): from 21 s (240 k-points) to 52 s (240 k-points, spin-polarised) on 16 vCPUs, summing to 2.5 min.", "Our DFT code, r²SCAN+rVV10 single point with band energies (8 atoms, 120 k-points, bands at 125 k-points): 13 s on 16 vCPUs (AMD EPYC).", "Our DFT code, r²SCAN+rVV10 single point with density of states (8 atoms, 60 k-points, 480-point k-mesh for the density of states): 19 s on 16 vCPUs (Intel Xeon).", "Our DFT code, r²SCAN+rVV10+SOC single point with density of states (8 atoms, 60 k-points, 480-point k-mesh for the density of states): 21 s on 16 vCPUs (AMD EPYC).", "Together these used 58 vCPU-minutes."]}}